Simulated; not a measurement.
{"formula": "La2Mg4FeRh", "space_group": "Amm2", "property": "orbital make-up of the electronic states", "method": {"name": "r²SCAN, with Löwdin's projections of the states", "program": "our DFT code", "known_error": "In our tests on 61 crystals, our DFT code and VASP agreed within 0.05 eV on a centre and 1 point on a share nine times in ten, but another choice of orbitals often changes a share by 10 to 60% of itself, and typically moves a centre by 0.1 eV, or by 0.3 for an early metal's d and 0.7 for a metal's p."}, "notes": ["Our DFT code projects the states on free atoms' orbitals, made orthogonal by Löwdin's method, and our own script averages over energy, so counts and shares are approximate.", "A shell's centre is the mean energy of the middle 80% of its filled states, over all its element's atoms, and its marks are the means around their 10% and 90% points. Its count includes its share of the bonds, so a formally empty shell has one too.", "Energies are from the Fermi level, and states are counted down to −12 eV, or −17 for La 5d. A shell may have gaps between its marks, so its centre is a mean and needn't be a level. Weight in a distant band can pull a mark far out, and the centre too.", "Densities of states are of both spins, and are converged to about 5%, except beside narrow peaks and in dips. Those at the Fermi level are averaged over about 0.1 eV, so beside a steep edge they take in its tail.", "The rest of the states lies in shells that aren't named, such as most elements' outer s, or in no orbital, as between the atoms. Most metals' empty p shells aren't projected on, so their neighbours' counts and shares take in part of that weight.", "The d shell of La is wide enough to take in part of the neighbours' states, so its weight in the filled states and at the Fermi level can be too high.", "The f shell of La is empty in the free atom, so its count is mixed in from other states, and its weight in the filled states and at the Fermi level depends much on the projection.", "The remaining notes are on the crystal's structure and ground state.", "r²SCAN puts the magnetic metals Cr, Fe and Co too low in energy beside many of their compounds, so one that has been made can seem unstable, most of all where that element is among its competing phases.", "r²SCAN can give a metal moments that are too large, or that the real one lacks, and can choose the wrong order."], "structure": {"cell": {"a": 8.333, "b": 4.391, "c": 10.234}, "sites": [["La", "2a", 0, 0, 0], ["La", "2b", 0.5, 0, 0.1078], ["Mg", "4c", 0.1988, 0, 0.7133], ["Mg", "4c", 0.3082, 0, 0.3968], ["Fe", "2a", 0, 0, 0.2739], ["Rh", "2b", 0.5, 0, 0.848]], "relaxed_in": "r²SCAN", "starting_structure": "a calculated one from the Open Quantum Materials Database"}, "values": {"filled_shells": {"La 5d": {"electrons_per_atom": 2.8, "centre_eV": -1.76, "lower_mark_eV": -3.6, "upper_mark_eV": -0.3}, "La 4f": {"electrons_per_atom": 0.2, "centre_eV": -1.38, "lower_mark_eV": -2.9, "upper_mark_eV": -0.2}, "Fe 3d": {"electrons_per_atom": 6.8, "centre_eV": -2.41, "lower_mark_eV": -3.4, "upper_mark_eV": -0.6}, "Rh 4d": {"electrons_per_atom": 8.7, "centre_eV": -2.31, "lower_mark_eV": -3.1, "upper_mark_eV": -1.3}}, "states_at_the_fermi_level_per_eV_per_atom": 0.58, "mean_states_per_eV_per_atom_in_ranges_from_the_fermi_level": {"−1.5 to 0 eV": 0.71, "−0.3 to 0 eV": 0.62, "0 to 0.3 eV": 0.63, "0 to 1.5 eV": 0.74}, "shares_at_the_fermi_level_percent": {"La 5d": 37, "Fe 3d": 20, "Rh 4d": 7, "La 4f": 4, "the rest": 32}, "states_at_the_fermi_level_per_eV_per_atom_of_its_element": {"La 5d": 0.85, "La 4f": 0.091, "Fe 3d": 0.92, "Rh 4d": 0.34}}, "ground_state": {"method": "r²SCAN", "program": "our DFT code", "energy_above_hull_meV_per_atom": 122, "magnetic_order": "antiferromagnetic"}, "notes_on_the_results": {"notes": ["Within 1.5 eV of the Fermi level the density of states, per eV and atom and averaged over about 0.1 eV, is highest (1.00) at +1.25 eV. Within 1.5 eV of the Fermi level it is lowest (0.48) at −1.45 eV."]}, "run_times": {"this_property": ["Our DFT code, r²SCAN single point with density of states (16 atoms, 243 k-points, 1,024-point k-mesh for the density of states, spin-polarised): 12 min on 16 vCPUs (Intel Xeon)."]}}